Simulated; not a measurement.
{"formula": "Sr5Ga2Sb", "space_group": "I4/mcm", "property": "magnetic ground state among collinear orders", "method": {"name": "r²SCAN", "program": "dft", "known_error": "On metals with no moment on V to Ni or in an f shell in our tests, it told rightly whether a magnet has a net moment or is an antiferromagnet in 4 of 7, gave moments to 7 of 18 that have no magnetic order, and made weak magnets' moments several times too large. Its competing phases and elements may have used any of our builds. Put on one zero, their energies agreed within 0.13 meV per atom in nine of ten, but about one magnetic run in fifty ended in another state."}, "notes": ["The moments are spins alone, and a site's is that within a sphere whose radius is about 0.4 of its atom's shortest bond.", "A label such as Sr1 counts that element's sites, in the structure's order.", "The values with spin–orbit coupling rest on a further run, with no atom moved and the spins started along c. All the others leave it out.", "The polarisation is averaged over about 0.1 eV."], "caution": "Some of these results are doubtful; see the notes after them.", "values": {"magnetic_order": "ferromagnetic", "kind_of_order_is_decided_in_this_method": false, "net_moment_μB_per_formula_unit": 2.3, "magnetisation_T": 0.096, "site_moments_μB": {"Sr1": 0.08, "Sr2": 0.09, "Ga": 0.09, "Sb": 0.05}, "spin_polarisation_at_fermi_level_percent": 44, "with_spin_orbit": {"net_spin_moment_μB_per_formula_unit": 2.28}, "without_it_on_the_same_k_points": {"net_spin_moment_μB_per_formula_unit": 2.28}, "list_of_orders": [{"order": "parallel spins", "energy_meV_per_magnetic_atom": 0}, {"order": "no moments", "energy_meV_per_magnetic_atom": 20}]}, "structure": {"cell": {"a": 8.505, "c": 15.508}, "sites": [["Sr", "4c", 0, 0, 0], ["Sr", "16l", 0.1751, 0.6751, 0.1405], ["Ga", "8h", 0.3926, 0.8926, 0], ["Sb", "4a", 0, 0, 0.25]], "relaxed_in": "r²SCAN", "starting_structure": "a calculated one from the Alexandria database"}, "ground_state": {"method": "r²SCAN", "program": "dft", "energy_above_hull_meV_per_atom": 3}, "notes_on_the_results": {"notes": ["By their coarse meshes of k-points, the list's energies can be several meV off.", "The magnetic order is undecided, since the lowest states are too close to rank with confidence. One of them has a net moment of 1.6 μB per formula unit, and the values are for another. DFT often gives a metal weak moments that the real one lacks, so this one's may not be real.", "This is the lowest state found from seven collinear starts. The list's distances and energies, per Sr or Ga or Sb atom, are from rougher runs with fewer k-points, on the structure relaxed from parallel spins. With the two compared states relaxed and with the full k-points, the best other state lies 19.7 meV per Sr or Ga or Sb atom higher. Most of the moment lies outside the spheres of the atoms that count as magnetic, so these energies aren't couplings between those atoms' spins."]}}